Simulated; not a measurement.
{"formula": "Na2VO(P2O7)", "space_group": "P2_1/c", "property": "refractive index and optical absorption", "method": {"name": "r²SCAN+U by independent particles, moved to HSE06's gap, without excitons, local fields, phonons or spin–orbit coupling", "program": "dft", "known_error": "We have no test on magnets, and in our tests on 54 other crystals with direct gaps over 1.2 eV, it missed the refractive index measured below the gap by 3% on average."}, "notes": ["In a magnet one shift for all transitions is crude, and those within an ion's own shell, which colour many such crystals, are missing.", "The onsets share the error of HSE06's gap. In our tests on seven magnetic oxides of Ti or V, HSE06's gap was 0.9 to 2.2 eV wider than the measured one.", "The remaining notes are on the crystal's structure and ground state.", "r²SCAN+U can choose the wrong magnetic order, or give one to a crystal that really has none.", "A U can give moments to a compound with one d electron that really has none, as it does the metal SrVO₃, and VO₂, whose ions really pair."], "caution": "The crystal's structure or ground state is in some doubt; see the notes after the results.", "structure": {"cell": {"a": 7.694, "b": 13.344, "c": 6.284, "beta": 99.56}, "sites": [["Na", "4e", 0.03, 0.1306, 0.4401], ["Na", "4e", 0.4342, 0.2123, 0.34], ["V", "4e", 0.2719, 0.5753, 0.7336], ["P", "4e", 0.1404, 0.1344, 0.9609], ["P", "4e", 0.328, 0.5187, 0.252], ["O", "4e", 0.0332, 0.6393, 0.6977], ["O", "4e", 0.1351, 0.0626, 0.1463], ["O", "4e", 0.2132, 0.2359, 0.0298], ["O", "4e", 0.2159, 0.5339, 0.0294], ["O", "4e", 0.27, 0.5907, 0.4145], ["O", "4e", 0.2854, 0.0924, 0.8205], ["O", "4e", 0.3912, 0.6717, 0.8184], ["O", "4e", 0.4766, 0.0246, 0.2555]], "relaxed_in": "r²SCAN+U (U = 1 eV on V)", "starting_structure": "a calculated one from the Materials Project"}, "values": {"refractive_index_at_long_wavelengths": 1.65, "electronic_permittivity": 2.74, "refractive_index_at_589_nm": 1.67, "refractive_index_at_589_nm_by_polarisation": {"at 27° from c": 1.62, "at 36° from a": 1.69, "along b": 1.7}, "birefringence_at_long_wavelengths": 0.073, "birefringence_at_589_nm": 0.079, "abbe_number": 47, "onset_of_direct_absorption_at_1_per_μm_eV": 5.48, "onset_above_band_gap_eV": 1.43, "onset_of_direct_absorption_at_10_per_μm_eV": 5.72, "direct_absorption_at_589_nm_per_μm": 0, "efficiency_of_an_ideal_solar_cell_0.5_μm_thick_by_direct_absorption_percent": 0.0}, "ground_state": {"method": "r²SCAN+U", "program": "dft", "energy_above_hull_meV_per_atom": 9, "magnetic_order": "ferrimagnetic", "kind_of_order_is_decided_in_this_method": false}, "notes_on_the_results": {"notes": ["Every transition is moved up by 1.70 eV, which makes the least direct gap 4.09 eV, as in HSE06. The band gap in HSE06 is 4.04 eV, and without phonons nothing is absorbed between the two.", "The transition across r²SCAN+U's least direct gap, at Γ, is forbidden or nearly so: its Kane energy 2|p|²/m is under 0.01 eV. The first transition at that point whose mean Kane energy is 1 eV or more lies 2.77 eV higher.", "Direct absorption that is under 1 per μm, but can still matter in a thick piece, begins at the least direct gap of 4.09 eV.", "The polarisations' onsets lie close together: their spread, from where one reaches 1 per μm to where all do, is 0.06 eV.", "Up to 11 eV, the mean ε₂, smoothed by 0.1 eV, has 5 peaks, of which the lowest in energy and the most prominent are 0.69 at 5.8 eV, 2.0 at 8.5 eV, 1.7 at 10.0 eV and 1.6 at 10.6 eV.", "The remaining notes are on the crystal's structure and ground state.", "Learned potentials relaxed some other structures of this formula and put them higher, and DFT didn't calculate them, so one may still be lower.", "The magnetic order is undecided, since the lowest states are too close to rank with confidence.", "The gap depends on the order: in r²SCAN+U and on the same k-points, another state, with opposed spins and no net moment, has a gap that is 0.17 eV wider."]}, "run_times": {"this_property": ["HSE06 single point with band energies (52 atoms, 12 k-points, bands at 6 k-points, spin-polarised): 2.1 min on 32 vCPUs (AMD EPYC).", "r²SCAN+U single point with independent-particle optics (52 atoms, 64 k-points, 341 bands, k·p interpolation between the k-points, spin-polarised): 7.2 min on 16 vCPUs (AMD EPYC).", "r²SCAN+U single point with independent-particle optics (52 atoms, 64 k-points, 1 k-point for the optics, 91 empty bands, spin-polarised): 5.5 min on 16 vCPUs (AMD EPYC).", "Together these used 4.5 vCPU-hours."]}}